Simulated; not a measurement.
{"material": "amorphous Ta₈₈Zr₁₂ oxide", "nominal_atomic_percent": {"O": 70.93, "Ta": 25.58, "Zr": 3.49}, "how_its_cells_were_made": "The learned potential PET-MAD-S 1.6 cooled 6 melts of about 102 atoms (starting temperature 4200 to 4500 K) at 91 to 98 K/ps, with its pressure corrected to DFT's, to 45% of their starting temperature, and then to 300 K in a few ps. VASP, in r²SCAN+rVV10 without spin, then relaxed each glass's atoms and volume at 0 K. Springs kept the hot anions from pairing. So fast a quench leaves more disorder than a real glass has, and the composition may really crystallise or unmix.", "cell": "Number 6 of 6. One cell's values scatter about the glass's.", "atoms_in_the_cell": {"O": 71, "Ta": 26, "Zr": 3}, "structure": {"method": "A learned potential's quench, last relaxed in r²SCAN+rVV10 by our DFT code.", "cubic_cell_side_angstrom": 10.924, "positions_angstrom": {"O": [[8.44, 5.75, 0.76], [10.66, 4.27, 10.14], [6.21, 6.97, 1.5], [2.49, 7.18, 4.19], [5.14, 10.58, 1.65], [6.83, 7.33, 9.97], [4.86, 9.06, 5.03], [6.51, 4.02, 1.37], [9.01, 5.75, 5.88], [2.76, 7.05, 10.32], [9.31, 3.3, 1.69], [4.75, 5.54, 0.14], [4.08, 5.91, 2.98], [2.61, 9.91, 3.77], [5.28, 3.91, 7.85], [3.33, 2.77, 6.0], [0.89, 1.92, 5.89], [2.31, 5.59, 1.38], [6.58, 6.22, 6.98], [1.14, 1.32, 3.38], [9.87, 0.69, 1.72], [3.89, 1.05, 4.1], [10.62, 9.18, 2.82], [10.44, 9.57, 10.46], [7.09, 4.35, 9.55], [8.39, 8.92, 1.2], [3.7, 1.84, 8.62], [6.47, 6.74, 4.43], [5.07, 4.69, 5.3], [8.19, 9.06, 7.64], [7.17, 1.37, 1.15], [0.62, 6.5, 8.81], [6.09, 1.41, 6.95], [10.91, 6.34, 0.67], [4.67, 6.72, 8.62], [10.51, 8.0, 6.71], [2.22, 8.23, 1.57], [6.29, 0.22, 4.57], [4.46, 10.51, 9.7], [4.64, 8.43, 0.17], [7.31, 3.4, 6.07], [8.55, 1.88, 3.86], [6.86, 9.34, 3.02], [3.01, 0.01, 6.48], [6.89, 10.14, 10.69], [3.1, 3.62, 3.26], [1.79, 0.43, 10.02], [8.04, 4.53, 3.57], [8.74, 9.27, 4.92], [8.71, 0.57, 6.31], [8.74, 6.62, 8.41], [6.41, 1.64, 9.49], [0.49, 4.09, 2.72], [0.4, 10.18, 5.33], [4.58, 8.38, 2.68], [2.35, 8.97, 8.63], [10.81, 10.64, 7.85], [1.51, 4.71, 5.13], [0.48, 6.58, 3.17], [9.71, 1.38, 9.97], [4.1, 1.93, 0.36], [6.11, 2.63, 3.76], [2.73, 4.83, 7.54], [1.19, 2.26, 0.66], [1.19, 2.48, 8.47], [8.88, 6.95, 3.24], [5.41, 9.01, 7.99], [2.42, 4.14, 10.15], [10.84, 4.36, 7.34], [3.98, 6.96, 6.11], [8.74, 2.97, 8.03]], "Ta": [[4.44, 5.47, 7.19], [7.56, 2.82, 2.36], [0.85, 10.02, 9.27], [6.97, 7.67, 8.16], [3.91, 6.81, 1.19], [0.11, 2.2, 2.11], [4.01, 8.4, 9.31], [6.37, 8.83, 1.24], [6.75, 5.48, 0.12], [7.39, 5.19, 5.2], [10.2, 6.3, 7.42], [4.67, 7.22, 4.38], [9.63, 9.77, 6.49], [1.55, 3.56, 6.61], [1.26, 5.73, 10.43], [4.31, 3.0, 4.44], [1.79, 0.43, 5.05], [5.54, 0.72, 0.02], [7.42, 1.5, 5.31], [4.81, 10.29, 3.64], [2.61, 2.3, 10.11], [6.85, 2.98, 8.21], [2.02, 5.35, 3.34], [10.34, 2.89, 9.02], [8.81, 8.72, 3.12], [1.44, 8.45, 3.15]], "Zr": [[4.55, 0.33, 7.69], [9.82, 5.45, 2.17], [8.95, 10.82, 0.21]]}}, "density": {"method": "The volume that VASP's r²SCAN+rVV10 gave after the learned potential's quench.", "known_error": "It was 4% from the measured density (root mean square) in 45 oxide glasses and dense films.", "g_per_cm3": 7.79}, "thermal_conductivity": {"method": "Calculated by the harmonic theory of Allen and Feldman, in r²SCAN+rVV10 without spin, by our plane-wave PAW DFT code. That relaxed the cell's atoms again at its volume, to 0.003 eV/Å, and found its force constants by perturbation theory, at 500 eV and Γ. They were interpolated to 4×4×4 wavevectors, with the long-ranged forces of the Born charges. A mode's diffusivity sums its couplings to the others by the heat flux, and we gave that sum's delta function a Gaussian's standard deviation of 1.1 meV, which is four spacings of the lower half of the modes. The modes have Bose–Einstein statistics, and the structure is frozen at every temperature. Anharmonicity, the long free paths of sound waves, any electrons' heat and a film's interfaces are left out.", "known_error": "It usually reads low, and it failed its check on films. For about 55 bulk oxide glasses at room temperature, it gave a median 0.8 of the measured value, and 0.65 to 1.1 for eight in ten. About a quarter of those were measured as diffusivities, which we multiplied by our own heat capacities. For 19 oxide and nitride films the median was 0.8 too, but that range was 0.5 to 1.6, and it predicted the changes between one laboratory's films no better than assuming none. In–Zn and In–Ga–Zn oxides read 0.45 to 0.75, and no oxide of Hf or Zr could be checked. Other temperatures are nearly unchecked, and the cold values can be much lower still, as Si₃N₄'s was at 100 K.", "at_300_k_w_per_m_k": 0.747, "along_x_y_and_z_at_300_k_w_per_m_k": [0.752, 0.749, 0.74], "by_temperature_w_per_m_k": {"100 K": 0.385, "150 K": 0.521, "200 K": 0.62, "250 K": 0.693, "300 K": 0.747, "400 K": 0.818, "500 K": 0.859, "600 K": 0.885}}, "dielectric_response": {"method": "Perturbation theory in r²SCAN+rVV10 by our DFT code, on a shifted 2×2×2 mesh, with the ions' part from the harmonic modes at Γ. One soft mode can dominate that part in a cell.", "known_error": "These weren't themselves checked against measurements. In 356 oxide cells both constants were a median 2% above those of a method in VASP, whose static constant erred by about 25% against measured oxides. That one was 1.6 to 1.8 times too high for five of nine films with much La or Zr, and only 0.4 to 0.6 of the four highest measured constants, those of Nb₂O₅, SrTa₂O₆, LaLuO₃ and a bismuth borate.", "electronic_dielectric_constant": 4.61, "static_dielectric_constant": 25.3, "mean_born_charges_e": {"O": -2.56, "Ta": 6.36, "Zr": 5.54}}, "run_times": ["r²SCAN+rVV10 relaxation, perturbation theory with a field and Allen–Feldman sums in our DFT code (100 atoms): 603 s on 16 vCPUs (AMD EPYC)."]}